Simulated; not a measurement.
{"property": "migration barrier of a dopant or an impurity", "host": "HfO2", "host_structure": "polar orthorhombic", "guest": "As", "defect": "interstitial As", "charge": 5, "unpaired_electrons": 0, "choice_of_charge": "A rough first look in r²SCAN tried the charges +5, +3, +1 and −1. This one was taken as the lowest of those over part of the gap. It needn't be the stable one at a given Fermi level.", "definition": "The highest point of the lowest path that was found on which the guest can travel without end in at least one direction, counted from the defect's lowest form (a form is a relaxed local minimum), at a fixed charge and spin. As for diffusion in equilibrium, the path needn't pass through that form, though a guest that starts there has to get out of it first. The guest may take a host atom's site while that atom stays beside it (within 3.3 Å for the lowest form, unless the path has a lower one, and about 4.7 Å on the way, or 0.3 Å more in the larger cell). It leaves out the energy to form the defect, and any trapping at others.", "method": "Plane-wave PAW DFT in our DFT code, on the host's r²SCAN lattice, with the supercell fixed and all atoms free. Forms were relaxed from many starts and joined by climbing-image elastic bands, in r²SCAN at 420 eV, in 96 sites with one mean-value k-point. The search then went on from its low forms and hops in 288 sites with the Γ point. In all it took 198 relaxations and 160 bands in r²SCAN. r²SCAN's barrier is from single points on the deciding structures, at 520 eV with one mean-value k-point. HSE06's adds to each of those the change from r²SCAN to HSE06 in the 96-site cell, where both relaxed the forms and the bands. HSE06 had no search of its own. The barrier has no spin polarisation. Single points at 420 eV, with the searches' k-points, then tested the lowest form and the highest saddle against r²SCAN's triplet and, if that lay under 2.5 eV above, against a start with opposite spins. Warnings about magnetism can come from those. A charged cell has a uniform background, and no correction, which would nearly cancel in a barrier. There is no zero-point, thermal, spin–orbit or added dispersion term.", "known_errors": "Against measured barriers of interstitials, r²SCAN missed 13 in covalent semiconductors, mostly silicon, by 0.11 eV on average (at worst 0.75 too low); 5 of H, Li and He in TiO₂, SnO₂ and In₂O₃ by 0.42 eV on average (at worst 1.15 too low); and 10 loosely measured ones, most in nitrides, by 0.43 eV on average (at worst 1.15 too low). HSE06 did about as well. None was of a halogen or in HfO₂, ZrO₂ or Al₂O₃, and a measured barrier can include trapping or be along a harder direction. The search can miss a lower form or path. A second one, with other random starts and twice the effort, moved 3 of 97 barriers by over 0.1 eV. VASP, on the same structures, came within 0.02 eV of 18 r²SCAN barriers of closed-shell defects in hosts with a gap, on average, and 0.11 at worst.", "migration_barrier_eV": {"r2SCAN": 2.45, "HSE06": 2.69}, "r2SCAN_barrier_is_for_travel": "along [0 0 1]", "directions": {"about": "These are r²SCAN's as relaxed, and those by extent count from form A. Directions and planes are in the conventional cell, and stand for their equivalents, which together may span more dimensions than one path does. All but the lowest had a lighter search, and so are upper bounds.", "r2SCAN_barriers_by_extent_of_travel_eV": {"along [0 0 1]": 2.45, "within the (0 1 0) plane": 2.96, "in all three dimensions": 3.5}}, "path": {"about": "Structures and energies here are r²SCAN's as relaxed, before the final single points, and energies count from form A. A letter stands for all of a form's copies by symmetry, and a hop may be taken either way. Up to five of the lowest forms are listed, with those on the path. Other atoms than those named may lie well off their sites.", "forms": {"A": {"r2SCAN_energy_eV": 0.0, "is": "As between the sites. Nearest to the guest are 6 O at 1.79 to 1.86 Å."}, "B": {"r2SCAN_energy_eV": 1.09, "is": "As between the sites, with a displaced Hf atom 2.8 Å from it. Nearest to the guest are 5 O at 1.69 to 1.85 Å."}, "C": {"r2SCAN_energy_eV": 1.59, "is": "As between the sites. Nearest to the guest are 5 O at 1.70 to 1.82 Å."}, "D": {"r2SCAN_energy_eV": 1.76, "is": "As 0.8 Å from a site of Hf, with a displaced Hf atom 3.0 Å from it. Nearest to the guest are 4 O at 1.68 to 1.72 Å."}, "E": {"r2SCAN_energy_eV": 1.82, "is": "As between the sites. Nearest to the guest are 5 O at 1.70 to 1.82 Å."}, "F": {"r2SCAN_energy_eV": 2.07, "is": "As between the sites. Nearest to the guest are 5 O at 1.69 to 1.85 Å."}, "G": {"r2SCAN_energy_eV": 2.16, "is": "As between the sites. Nearest to the guest are 4 O at 1.65 to 1.69 Å."}}, "hops": [{"hop": 1, "between": ["G", "A"], "largest_moves": "As by 1.7 Å", "r2SCAN_energies_along_it_eV": [2.16, 2.31, 2.07, 1.96, 0.97, 0.77, 0.37, 0.0]}, {"hop": 2, "between": ["G", "F"], "largest_moves": "O by 0.7 Å and As by 0.7 Å", "r2SCAN_energies_along_it_eV": [2.16, 2.26, 2.45, 2.15, 2.07], "is_the_highest": true}, {"hop": 3, "between": ["A", "F"], "largest_moves": "As by 1.0 Å and O by 0.9 Å", "r2SCAN_energies_along_it_eV": [0.0, 0.64, 1.45, 2.28, 2.07]}], "a_sequence_of_hops_that_repeats": [1, 2, 3], "at_the_highest_saddle": "Nearest to the guest are 4 O at 1.67 to 1.73 Å."}, "r2SCAN_as_relaxed_by_sites_in_the_supercell_eV": {"96": 2.62, "288": 2.45, "96, for the larger cell's form and saddle": 2.63}, "structures": {"about": "The cells are the host's r²SCAN ones. The atoms are those within 4.5 Å of the guest, in Å from it, as r²SCAN relaxed them. The saddle needn't lie beside the lowest form.", "space_group": "Pca2_1 (29)", "conventional_cell_ang": [[5.246, 0.0, 0.0], [0.0, 5.03, 0.0], [0.0, 0.0, 5.059]], "supercell_ang": [[10.493, 0.0, 10.118], [10.493, 0.0, -10.118], [0.0, 15.091, -10.118]], "lowest_form": ["As 0.00 0.00 0.00", "O 1.27 0.87 -0.91", "O -1.12 -1.08 0.91", "O -0.31 -1.14 -1.37", "O 1.27 -1.03 0.81", "O 0.00 1.27 1.31", "O -1.22 1.17 -0.76", "Hf -2.73 -0.17 -0.12", "Hf 0.54 2.77 -0.24", "Hf 0.53 -2.83 -0.16", "Hf 0.82 0.03 2.78", "O 2.17 -1.49 -1.47", "Hf 0.88 -0.23 -2.90", "Hf 3.18 -0.18 -0.15", "O 2.56 0.83 1.73", "O -2.85 0.88 1.64", "O -0.08 1.49 -3.42", "O -0.55 -1.27 3.54", "O -1.24 -3.51 -0.92", "O -0.13 -3.49 1.62", "O -3.25 -1.59 -1.47", "Hf -1.91 2.53 2.34", "Hf -1.90 -2.57 2.37", "O -0.78 3.77 1.05", "O -3.63 -1.52 1.13", "O 1.84 3.50 1.09", "O -0.64 3.81 -1.51", "O -0.75 -1.19 -3.94", "O -1.03 1.30 3.85", "Hf -1.83 -2.61 -2.74", "Hf -1.86 2.50 -2.83", "O 3.91 1.50 -0.93", "O 2.05 3.47 -1.47", "O -4.08 0.91 -1.04", "O 2.10 -1.46 3.48", "O 2.57 0.80 -3.46", "O -2.70 0.78 -3.43"], "highest_saddle": ["As 0.00 0.00 0.00", "O 1.46 -0.40 0.69", "O -1.23 -1.00 0.54", "O -0.15 1.61 -0.48", "O 0.17 -0.77 -1.54", "O -0.48 1.36 1.93", "Hf 1.34 1.01 -2.04", "Hf -2.36 0.75 1.27", "Hf 0.77 -2.41 1.20", "O 2.33 1.88 -0.46", "O 0.19 -1.18 2.87", "Hf -1.73 -2.10 -1.59", "O -2.38 -0.31 -2.22", "Hf 0.73 3.12 1.05", "O -0.42 -3.34 -0.27", "O -0.46 1.67 -2.94", "O -2.96 2.05 -0.25", "O 2.11 2.01 2.17", "O 2.83 -0.26 -2.31", "Hf 3.45 0.73 1.01", "Hf 1.08 0.59 3.48", "O 2.27 -2.97 -0.23", "O -3.74 -0.35 0.28", "Hf -1.61 3.08 -1.63", "O -2.55 -0.32 2.97", "O 2.86 -0.33 2.83", "O -1.04 3.92 0.23", "O -0.53 -3.53 2.29", "O -3.01 -2.98 -0.28", "O 4.13 -1.00 0.27", "O -0.50 -3.18 -2.83", "Hf -1.58 -2.07 3.57", "O 2.15 -3.11 2.35", "Hf 3.68 -2.01 -1.54", "O 2.30 2.33 -3.06"]}, "warnings_in_any_run_including_those_set_aside": {"cutoff_below_recommended": "The cutoff of 420 eV is below the recommended 500 eV.", "changed_orbitals": "An atom's p, d or f electrons moved to other orbitals or atoms between two SCF runs.", "neb_end_point": "The first end point is at least 2.012 eV higher than another geometry on the same side of the energy maximum, so the barrier from this end point is underestimated."}, "run_times": ["a first look at one charge, with several r²SCAN relaxations side by side, in our DFT code (97 atoms): 371 s on 16 vCPUs (AMD EPYC).", "a stretch of the search, which is many r²SCAN relaxations and elastic bands, in our DFT code, 8 runs (97 to 289 atoms): 3,455 to 6,884 s each on 16 vCPUs (AMD EPYC).", "r²SCAN single point, in our DFT code, 2 runs (97 atoms): 36 to 40 s each on 16 vCPUs (AMD EPYC).", "r²SCAN single point, at the higher cutoff and on the finer mesh, in our DFT code, 4 runs (289 atoms): 179 to 225 s each on 16 vCPUs (AMD EPYC).", "relaxations in r²SCAN and then in HSE06, in our DFT code (97 atoms): 142 s on 16 vCPUs (AMD EPYC).", "elastic bands in r²SCAN and then in HSE06, with their ends' relaxations, in our DFT code, 3 runs (97 atoms): 483 to 794 s each on 16 vCPUs (AMD EPYC).", "HSE06 single point, in our DFT code (97 atoms): 102 s on 16 vCPUs (AMD EPYC).", "r²SCAN single points that test a closed shell against spin-polarised states, in our DFT code, 3 runs (97 to 289 atoms): 88 to 360 s each on 16 vCPUs (AMD EPYC)."]}